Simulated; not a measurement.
{"formula": "PbO", "space_group": "Pbcm", "property": "core-level binding energy in X-ray photoemission", "of": {"line": "O 1s"}, "method": {"name": "HSE06 without the valence electrons' spin–orbit coupling, with a core electron taken out of one atom in a supercell of 32 atoms, and the valence electrons relaxed (ΔSCF)", "program": "dft", "known_error": "In our tests without moments, this calculation in HSE06 missed 25 measured lines of B to Ti by 0.45 eV on average, mostly on the low side."}, "notes": ["The hole leaves the supercell charged. The DFT code adds 0.39 eV for its periodic images, with the electrons' permittivity of 5.8 to 6.7 that it gives in r²SCAN.", "Counted from the valence band's top, an energy tells as much of that top as of the atom's charge, and a spectrum that is counted from the Fermi level would lie higher.", "The energies are the calculation's own, with no measured line to set their scale. In the supercell, the DFT code's search for a lower state of the electrons was off. Satellites, vibrations and surfaces are left out.", "The remaining notes are on the crystal's structure and ground state.", "The gap in r²SCAN+rVV10 is typically 20 to 30% too narrow, by our tests.", "With spin–orbit coupling a gap in r²SCAN+rVV10 is usually too narrow, so it needn't be nearer the real one than the gap without."], "values": {"binding_energy_from_the_valence_band_top_eV": 526.53, "counted_from": "the valence band's top"}, "structure": {"cell": {"a": 5.93, "b": 5.508, "c": 4.706}, "sites": [["Pb", "4d", 0.2298, 0.0109, 0.25], ["O", "4d", 0.133, 0.407, 0.25]], "relaxed_in": "r²SCAN+rVV10", "starting_structure": "a measured one from the Crystallography Open Database"}, "ground_state": {"method": "r²SCAN+rVV10", "program": "dft", "energy_above_hull_meV_per_atom": 0, "magnetic_order": "none"}, "notes_on_the_results": {"notes": ["The same calculation in plain r²SCAN gives 527.68 eV. Part of that difference is the core's own, and alike in all of the element's crystals."]}, "run_times": {"this_property": ["HSE06 single point (8 atoms, 32 k-points): 12 s on 16 vCPUs (AMD EPYC).", "r²SCAN DFPT permittivity and Born charges with their ground state (8 atoms, 120 k-points, 480-point k-mesh for the field's response in a reduced basis): 60 s on 16 vCPUs (AMD EPYC).", "pydefect, image-charge correction: 2 s on 4 vCPUs (Intel Xeon).", "HSE06 ΔSCF core-level binding energy from a ground state and a spin-polarised core-hole run (32 atoms, 8 k-points): 6.4 min on 16 vCPUs (AMD EPYC).", "r²SCAN+rVV10 single point (8 atoms, 32 k-points): 4 s on 4 vCPUs (AMD EPYC).", "r²SCAN single point (8 atoms, 32 k-points): 2 s on 4 vCPUs (AMD EPYC).", "r²SCAN ΔSCF core-level binding energy from a ground state and a spin-polarised core-hole run (32 atoms, 8 k-points): 19 s on 16 vCPUs (AMD EPYC).", "Together these used 2.1 vCPU-hours."]}}